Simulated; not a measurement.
{"formula": "Cr2MnFe", "space_group": "Pmmm", "property": "magnetic ground state among collinear orders", "method": {"name": "r²SCAN", "program": "dft", "known_error": "On metals of V to Ni other than oxides and halides in our tests, it told rightly whether a magnet has a net moment or is an antiferromagnet in 82 of 96, made strong magnets' net moments 14% too large on average, and gave moments to 13 of 22 that have no magnetic order. Its competing phases and elements may have used any of our builds. Put on one zero, their energies agreed within 0.13 meV per atom in nine of ten, but about one magnetic run in fifty ended in another state."}, "notes": ["The moments are spins alone, and a site's is that within a sphere whose radius is about 0.4 of its atom's shortest bond.", "A label such as Cr1 counts that element's sites, in the structure's order.", "The polarisation is averaged over about 0.1 eV.", "Moments that are too large can reverse the polarisation's sign, as they do in iron.", "r²SCAN puts the magnetic metals Cr, Fe and Co too low in energy beside many of their compounds, so one that has been made can seem unstable, most of all where that element is among its competing phases.", "In our tests r²SCAN made most magnetic metals' net moments too large, a few by over half. A weak moment can be several times too large, and even a large one may not be real.", "r²SCAN's large moments on Cr made several metals' volumes over 5% too large in our tests."], "caution": "Some of these results are doubtful; see the notes after them.", "values": {"magnetic_order": "ferrimagnetic", "kind_of_order_is_decided_in_this_method": true, "net_moment_μB_per_formula_unit": 2.99, "magnetisation_T": 0.71, "site_moments_μB": {"Cr1": -2.53, "Cr2": 2.27, "Mn": 3.26, "Fe": 0.11}, "spin_polarisation_at_fermi_level_percent": 87, "list_of_orders": [{"order": "the ground state's order (spins opposed in all of the Cr1–Mn pairs at 2.52 Å and all of the Cr1–Cr2 pairs at 2.53 Å)", "energy_meV_per_magnetic_atom": 0}, {"order": "spins opposed in all of the Cr1–Mn pairs at 2.52 Å, all of the Cr2–Fe pairs at 2.52 Å, all of the Cr1–Cr2 pairs at 2.53 Å and all of the Fe–Mn pairs at 2.53 Å (2.5 μB on Fe)", "energy_meV_per_magnetic_atom": 115}, {"order": "spins opposed in half of the Cr1–Mn pairs at 2.52 Å, half of the Cr2–Fe pairs at 2.52 Å, all of the Cr1–Cr2 pairs at 2.53 Å and none of the Fe–Mn pairs at 2.53 Å (2.4 μB on Fe)", "energy_meV_per_magnetic_atom": 132}]}, "structure": {"cell": {"a": 2.952, "b": 4.105, "c": 4.08}, "sites": [["Cr", "1a", 0, 0, 0], ["Cr", "1f", 0.5, 0.5, 0], ["Mn", "1d", 0.5, 0, 0.5], ["Fe", "1g", 0, 0.5, 0.5]], "relaxed_in": "r²SCAN", "starting_structure": "a calculated one from the Alexandria database"}, "ground_state": {"method": "r²SCAN", "program": "dft", "energy_above_hull_meV_per_atom": 152}, "notes_on_the_results": {"notes": ["By their coarse meshes of k-points, the list's energies can be several meV off.", "Spins are opposed in all of the Cr1–Mn pairs at 2.52 Å and in all of the Cr1–Cr2 pairs at 2.53 Å.", "This is the lowest state found from 30 collinear starts. The list's distances and energies, per Cr or Mn atom, are from rougher runs with fewer k-points, on the structure relaxed from parallel spins. Some spins of a parallel start turned over by themselves, so there is no relaxed parallel state to compare with. The list leaves out further states, from +147 up."]}}